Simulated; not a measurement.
{"formula": "Pd2AlBi", "space_group": "P4/mmm", "property": "optical response and colour of a metal", "method": {"name": "r²SCAN", "program": "dft", "known_error": "In our tests on 21 metals, its reflectance near 633 nm missed the measured one by 4 percentage points in the median, but by 19 to 28 in copper, TiN and AuAl₂, and in an earlier test by 38 in VN."}, "notes": ["The spectrum is that of independent particles, without local fields or spin–orbit coupling. The free electrons' damping isn't calculated, but taken as 0.1 eV. The transitions between bands are smeared by 0.1 eV, and their lifetimes, which would smooth peaks and dips, are left out.", "A reflectance is a flat surface's at normal incidence, and the colour is that of its mirror reflection in daylight. They and ε are means over polarisations. The film is free-standing and has that mean ε, and the sunlight is AM1.5G. The sphere is far smaller than the wavelength, and a value for a range is a mean over photon energy.", "The lowest plasmon is taken as the first energy at which ε₁ rises through zero with an ε₂ under 2, or under 5 if that zero is sharp. The strongest peak of energy loss can lie far higher. Over 8 eV ε₁ often grazes zero, so the plasmon can be many eV wide, and another zero could have counted. Its energy hasn't been tested against measurement."], "values": {"unscreened_plasma_energy_of_free_electrons_eV": 6.35, "least_unscreened_plasma_energy_over_polarisations_eV": 4.96, "polarisation_of_plasmon_and_onset": "across c", "lowest_plasmon_eV": 11.62, "interband_onset_eV": null, "reflectance_percent": {"450 nm": 61, "550 nm": 62, "633 nm": 60, "650 nm": 61}, "permittivity_at_633_nm": {"ε1": -4.4, "ε2": 25}, "interband_ε2": {"0.5 eV": 52, "0.75 eV": 32, "1 eV": 22, "1.25 eV": 17, "1.5 eV": 22, "2 eV": 24, "3 eV": 10, "5 eV": 7.6}, "plasmonic_quality_−ε1/ε2_at_633_nm": 0.18, "colour_CIELAB": {"L*": 83, "a*": -3, "b*": 1, "C*": 3}, "sunlight_absorbed_by_an_opaque_piece_percent": 34, "daylight_through_a_10_nm_film_percent": 18, "width_of_hyperbolic_range_eV": 0.0, "absorption_of_a_small_sphere_in_water_um2_per_um3": {"400 to 700 nm": 16, "700 to 1350 nm": 5.1}, "mean_interband_ε2_from_800_to_2500_nm": 26}, "structure": {"cell": {"a": 3.145, "c": 7.249}, "sites": [["Pd", "2g", 0, 0, 0.1926], ["Al", "1c", 0.5, 0.5, 0], ["Bi", "1d", 0.5, 0.5, 0.5]], "relaxed_in": "r²SCAN", "starting_structure": "a calculated one from the Alexandria database"}, "ground_state": {"method": "r²SCAN", "program": "dft", "energy_above_hull_meV_per_atom": 123, "magnetic_order": "none"}, "notes_on_the_results": {"notes": ["The free electrons' plasma energy is 6.35 eV (6.9 across c and 5.0 along c). The plasmon is given for light polarised across c, where the crystal conducts best. That polarisation's ε₁ first rises through zero at 1.50 eV, but with an ε₂ of 19 that is too damped to count as a plasmon. The lowest zero that is sharp, or has little loss, is the plasmon at 11.62 eV.", "Up to 8 eV, the mean ε₂ of the transitions between bands has a local peak of 26 at 1.7 eV. For light polarised across c, the ε₂ of the transitions between bands is already over 1 at 0.3 eV, the lowest energy that is looked at, so no onset is given. A clear window, in which it stays under 1 just above the plasmon, is looked for only where the plasmon lies under 5 eV.", "Between 0.5 and 5 eV, a small sphere of it in water absorbs with its most prominent peak at 1.39 eV, where its cross-section for each volume is 9.3 μm² per μm³ and ε is −5.6 + 13i for the polarisation that absorbs most. By 5 eV that cross-section has risen further, to 65. The sphere's plasmon needs ε₁ near −3.5 and a small ε₂.", "From 4.23 eV to 4.63 eV, ε₁ is negative for one polarisation and positive for another, and that is the widest of several such stretches. But to count as hyperbolic it has to be larger in size than ε₂ in both, and no such range is 0.05 eV wide. Within that stretch it comes nearest at 4.44 eV, where ε is −2.3 + 7.7i across c and 1.1 + 8.8i along c."]}, "run_times": {"this_property": ["r²SCAN single point with independent-particle optics (4 atoms, 784 k-points, 196-point k-mesh for the optics, 60 bands, k·p interpolation between the k-points): 20 s on 4 vCPUs (AMD EPYC)."]}}